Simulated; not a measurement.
{"film": "amorphous In–Ga–Zn oxide (In:Ga:Zn = 2:2:1)", "defect": "one added H", "method": "Plane-wave PAW DFT in VASP 6.6.1, with the potentials In_d, Ga_d_GW, Zn, O and H, at 450 eV, in a periodic amorphous cell of about 72 metal atoms, made self-consistent at the one k-point (¼, ¼, ¼). Each run begins with a rough one in PBEsol, which in a charged cell gives a BRMIX warning, as it starts from neutral atoms. Every run is a single point at a structure that r²SCAN relaxed in our DFT code, in a cell that a learned potential had quenched. A defect's structure is a minimum from a search about one site. It needn't be the lowest there, nor its charge the stable one. The cell has one defect for about 100 O, and a uniform background cancels any charge. Its O are matched to the perfect film's by the least movement, which also names any vacant site, and a distance from the defect is from the nearest of that site and its H. r²SCAN and LAK are meta-GGAs, and HSE06 is a screened hybrid. A shift is a core electron's binding energy, as XPS sees it, less its element's mean in the perfect cell. An initial-state shift has no hole, and is that of the depth of r²SCAN's 1s level, for the metals too. A shift with the hole comes from the cost in total energy of taking an electron from one atom's O 1s, In 3d, Ga 2p or Zn 2p shell and out of the cell, while the valence electrons relax, without spin, and the atoms and the other core electrons are held. That cost less the 1s level's depth is set against its mean over eight O, or two atoms of that metal, drawn at random from the perfect cell, and the difference is added to the initial-state shift. A defect's cell is aligned with the perfect one on the levels of the half of the atoms that lie furthest from the defect. The atoms described are any hydroxyl's O, the nearest metal to any H on metal and, where electrons are trapped, the nearby metal or pair of metals whose spheres gain most s electrons in r²SCAN. Beside an H, those must also match the metals that hold the electrons in our DFT code. If that leaves no O or no metal, the most changed one is added, which is that within 4 Å whose 1s level the defect moves most, up or down. In, Ga and Zn count as bonded to O within 2.65, 2.35 and 2.5 Å, and to H within 2.45, 2.2 and 2.25, and H to O within 1.3.", "film's_making": "The film is modelled by 8 cubic, periodic and stoichiometric cells of 168 atoms, with no surface and no hydrogen of their own. A learned potential cooled each from a melt, at 10 K/ps from 1,900 to 700 K, at no pressure. r²SCAN relaxed the cells to zero pressure, though a cube keeps a shear stress of about 1 GPa, and aged them: it put a vacancy (neutral, and +2) or a proton at each O, or a hydride beside each metal atom, relaxed, undid that and relaxed again, and kept any form that was over 0.04 eV lower with no O–O or metal–metal bond. A wider search can still find lower ones. A sputtered or ALD film isn't made so, and its structure may differ.", "known_errors": "An initial-state shift can have the wrong sign beside a defect: in our first 450 or so defects, r²SCAN's hole added 0.4 to 1.0 eV at a hydroxyl, and took 0.3 to 1.0 eV from a metal with trapped electrons, 0.2 ± 0.1 from a hydride's metal and 0.1 ± 0.2 from an O beside a vacancy. Beside a charged defect that was alone, with no free carriers, the shifts would be roughly 0.2 eV higher for each positive charge and lower for each negative one, which can be 100% of them, and that isn't added. The few drawn atoms leave the zero of the shifts with a hole unsure by about 0.04 eV, or 8% of a shift of 0.5 eV. In five defects' cells, a cutoff of 600 eV or four k-points moved r²SCAN's shifts by at most 0.01 eV, or 2% of their mean size. Between gases, such shifts were within about 5% of those of PySCF with all electrons, though each metal had only two or three gases. No larger cell was tried, and no second code has repeated a film.", "lab_check": "Against hydroxyls' measured O 1s shifts in eight crystalline hydroxides and oxyhydroxides, r²SCAN's were 14% (0.16 eV) off on average, mostly too small, which passes our bar of 25%. LAK's and HSE06's were 12% off. In amorphous InGaZnO₄, ZnGa₂O₄ and ZnAl₂O₄, seven separations of O 1s from a metal's line, less the same in that metal's own oxide, were 92% (0.23 eV) off in r²SCAN, which misses that bar, though the sources themselves scatter by 0.1 to 0.3 eV. The shifts of metal–metal bonds in GaSe and InSe had the right sign and were 33% too small, but are too few for a test. No shift at a vacancy or a hydride was checked.", "series": "XPS shifts: added H atoms in amorphous In–Ga–Zn oxide (In:Ga:Zn = 2:2:1)", "cell": {"name": "cell 7, site 144", "atoms_with_no_defect": "In28 Ga28 Zn14 O98", "side_Å": 12.85, "film's_density_g/cm³": 5.88}, "charge": "+1", "hydrogen_is": "a hydroxyl", "atoms_within_4_Å_of_the_defect_or_described_below,_by_their_numbers_in_this_cell,_xyz_in_Å": "H 168: 0.00 0.00 0.00; O 130: 0.78 0.19 0.66; O 116: -0.96 -0.33 -1.03; Ga 46: -0.44 -2.22 -0.95; Ga 55: 0.62 -0.28 2.45; In 18: 1.96 1.61 -0.33; Ga 30: -2.64 -0.63 -0.10; O 107: -2.46 0.88 1.01; O 141: 1.07 -1.59 -2.20; O 166: -1.92 -2.27 0.34; O 76: 0.16 2.85 -1.03; In 26: -1.72 2.60 0.08; In 2: -0.44 -0.47 -3.17; O 75: -0.30 -1.78 2.75; O 136: 2.20 1.49 -2.32; O 160: -0.10 1.18 3.34; O 144: 2.53 2.17 1.69; O 92: -1.44 -2.44 -2.55; O 91: 0.22 -3.81 -0.44; O 74: 2.40 -0.58 2.98; O 152: -0.37 3.62 1.44; O 123: 3.92 0.18 -0.28", "about_this_form": ["The perfect film here is a lower form of the cell, to which the search for this defect led, though the drawn atoms are the first form's."], "atoms": [{"line": "O 1s of atom 130", "is": "a hydroxyl's O", "neighbours_(and_how_many_O_each_metal_has)": "Ga at 1.86 Å (4 O), In at 2.09 Å (6 O); H at 1.034 Å", "from_the_defect_Å": 1.03, "in_the_perfect_film": "Ga at 1.85 Å (4 O), Ga at 1.99 Å (6 O), In at 2.07 Å (6 O)", "moved_from_there_Å": 0.8, "initial-state_shift_in_r²SCAN_eV": 0.42, "of_which_the_change_from_the_perfect_film_eV": 0.21, "shift_with_the_hole_eV": {"r²SCAN": 1.02, "LAK": 1.13, "HSE06": 1.03}}, {"line": "In 3d of atom 26", "is": "the most changed metal within 4 Å", "neighbours": "O at 2.09, 2.14, 2.17, 2.20 and 2.39 Å; nearest metal Ga at 3.08 Å", "from_the_defect_Å": 3.12, "in_the_perfect_film": "O at 2.08, 2.08, 2.14, 2.25 and 2.28 Å; nearest metal Ga at 3.01 Å", "moved_from_there_Å": 0.58, "initial-state_shift_in_r²SCAN_eV": 0.81, "of_which_the_change_from_the_perfect_film_eV": 0.35, "shift_with_the_hole_eV": {"r²SCAN": 0.69, "LAK": 0.72, "HSE06": 0.75}}], "other_atoms_within_4_Å": {"columns": "the atom (and its neighbours), its distance from the defect in Å, its initial-state shift in r²SCAN, and the change in that from the perfect film, in eV", "rows": ["O 116 (InGa2, was In2Ga2) 1.44 -0.24 0.14", "Ga 46 (5 O, was 6 O) 2.45 0.00 -0.19", "Ga 55 (4 O) 2.54 -0.13 0.05", "In 18 (6 O) 2.55 0.39 -0.18", "Ga 30 (5 O) 2.71 -0.10 0.02", "O 107 (InGa2) 2.80 0.49 0.28", "O 141 (InGa2, was In2Ga2) 2.91 -0.37 -0.50", "O 166 (Ga3) 2.99 -0.07 -0.17", "O 76 (In4) 3.04 0.22 0.02", "In 2 (6 O) 3.24 -0.54 0.10", "O 75 (Ga2) 3.29 -0.57 0.09", "O 136 (In2Ga) 3.53 -0.51 0.18", "O 160 (In2Ga) 3.55 0.30 -0.10", "O 144 (In4) 3.73 0.49 0.05", "O 92 (InGa2Zn) 3.81 0.22 0.00", "O 91 (GaZn2) 3.84 -0.22 0.22", "O 74 (InGaZn2) 3.87 0.35 0.06", "O 152 (In3Zn) 3.91 0.60 0.14", "O 123 (In2GaZn) 3.93 0.71 -0.10"]}, "initial-state_shifts_in_r²SCAN_of_the_cell's_97_O_other_than_a_hydroxyl's": {"mean_change_from_the_perfect_film_of_the_14_within_4_Å_eV": 0.02, "greatest_eV": {"here": 1.13, "at_the_same_sites_in_the_perfect_film": 1.12}, "number_over_+0.8_eV": {"here": 3, "at_the_same_sites_in_the_perfect_film": 3}}, "rough_addition_to_the_shifts_beside_the_defect_if_it_were_alone,_with_no_background_or_free_carriers,_as_a_point_charge_in_the_film's_calculated_static_permittivity_eV": 0.21, "mean_seconds_for_one_hole_on_16_vCPUs,_with_the_last_two_starting_from_r²SCAN's_orbitals": {"the start in PBEsol": 413, "r²SCAN": 602, "LAK": 715, "HSE06": 3011}, "run_times": ["r²SCAN ground state, with core levels and field gradients, in VASP, 2 runs (168 to 169 atoms): 808 to 1,008 s each on 16 vCPUs (AMD EPYC, Intel Xeon).", "single points with a core hole in r²SCAN, then LAK, then HSE06, in VASP, 2 runs (169 atoms): 3,842 to 5,645 s each on 16 vCPUs (AMD EPYC, Intel Xeon).", "LAK ground state, with core levels and field gradients, in VASP (169 atoms): 966 s on 16 vCPUs (AMD EPYC).", "HSE06 ground state, with core levels and field gradients, in VASP (169 atoms): 2,797 s on 16 vCPUs (Intel Xeon)."]}